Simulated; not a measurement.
{"series": "Cr through sheets with a six-atom hole (one ring) whose 6 rim atoms each carry one H", "what_changes": "the sheet", "about": "These values are gathered from the members' own records, and the series may have further members that aren't given here. A pair of members is compared in the methods that have both. The methods disagree on it if two put it in opposite orders, each by more than any stated margin, and it's otherwise too close to tell if one is within that margin. Signs are counted likewise. A percentage is null where the mean size is within the margin. Agreement between methods doesn't show that they're right.", "quantities": [{"quantity": "the barrier for one neutral atom to pass through, from where it lands on the upper face (0 where it falls into the opening; a low one can hide a deep trap, as it leaves out the energy to get away), in eV", "methods_and_checks": ["Plane-wave PAW DFT in our DFT code, on a neutral, free-standing sheet. r²SCAN+rVV10 (in TaS₂ and NbS₂, rev-vdW-DF2) relaxed the minima and paths, which the learned potential PET-MAD-S 1.6 proposed, and the other functionals are single points at its structures. The barriers are unchecked, as we found no measured one for a metal's passage through a known opening. Against related measurements, mostly on supported sheets or bulk crystals, r²SCAN+rVV10 missed two of our marks. Taking a top under the free atom's energy plus 0.3 eV as passable, it gave 4 of 5 reported outcomes (3 of them inferred with DFT's help), but not the only one that was blocked, Au at bilayer silica. For K on graphene it gave a binding 46% (0.46 eV) stronger, and a height just over 7% lower, than those on graphite, against marks of 25% and 7%. It met our marks on 6 bond lengths in graphene's holes (1.2% off on average; 4 are EXAFS fits of N-doped carbon powders) and on adatoms' sites and magnetism (5 of 6 right, but not Co's site). The search can miss a lower path or minimum. A second one, with other random starts and twice the effort, moved 5 of 58 random cases' barriers by over 0.1 eV: one down by 0.4 eV (53%), and four up by 8 to 14%. Another learned potential led DFT to a barrier over 0.1 eV lower in 2 of 27 (by 4 to 5%), and to such a deeper minimum in 1 of 28 (by 7% of its binding). Cells about twice as large moved 10 barriers by 0.05 eV on average (1.5% of their mean, but 45% of the smallest), and their binding energies by up to 7%, though the cases that depend most on the k-mesh weren't among them. In 4 cases VASP, on the same structures, differed by up to 0.02 eV in the barrier (at most 8%) and up to 0.13 eV in the binding energy (29% of that one)."], "members": [{"member": "graphene", "note": "In r²SCAN+rVV10 the cell's moment is 6 μB at the upper landing and 4 at the top, so the barrier assumes that the spin changes freely on the way.", "r²SCAN+rVV10": 1.49, "HSE06+rVV10": 1.76, "rev-vdW-DF2": 1.2, "RPBE": 1.3}, {"member": "monolayer h-BN", "r²SCAN+rVV10": 1.05, "HSE06+rVV10": 1.18, "rev-vdW-DF2": 0.88, "RPBE": 1.01}], "agreement": {"margin": 0.1, "all methods": {"on_each_member's_sign": {"agree": 2, "disagree": 0}, "on_each_pair's_order": {"agree": 1, "disagree": 0}}, "HSE06+rVV10 against r²SCAN+rVV10": {"on_each_member's_sign": {"agree": 2, "disagree": 0}, "on_each_pair's_order": {"agree": 1, "disagree": 0}, "mean_difference": 0.2, "mean_absolute_difference_as_percent_of_the_mean_size": 15.7, "mean_absolute_difference_in_changes_between_members_as_percent_of_their_mean_size": 31.8}, "rev-vdW-DF2 against r²SCAN+rVV10": {"on_each_member's_sign": {"agree": 2, "disagree": 0}, "on_each_pair's_order": {"agree": 1, "disagree": 0}, "mean_difference": -0.23, "mean_absolute_difference_as_percent_of_the_mean_size": 18.1, "mean_absolute_difference_in_changes_between_members_as_percent_of_their_mean_size": 27.3}, "RPBE against r²SCAN+rVV10": {"on_each_member's_sign": {"agree": 2, "disagree": 0}, "on_each_pair's_order": {"agree": 1, "disagree": 0}, "mean_difference": -0.115, "mean_absolute_difference_as_percent_of_the_mean_size": 9.1, "mean_absolute_difference_in_changes_between_members_as_percent_of_their_mean_size": 34.1}}}, {"quantity": "the atom's binding energy in the deepest minimum that was found at the opening with the sheet's atoms in their places, from the free atom (positive where it binds), in eV", "methods_and_checks": ["Plane-wave PAW DFT in our DFT code, on a neutral, free-standing sheet. r²SCAN+rVV10 (in TaS₂ and NbS₂, rev-vdW-DF2) relaxed the minima and paths, which the learned potential PET-MAD-S 1.6 proposed, and the other functionals are single points at its structures. The barriers are unchecked, as we found no measured one for a metal's passage through a known opening. Against related measurements, mostly on supported sheets or bulk crystals, r²SCAN+rVV10 missed two of our marks. Taking a top under the free atom's energy plus 0.3 eV as passable, it gave 4 of 5 reported outcomes (3 of them inferred with DFT's help), but not the only one that was blocked, Au at bilayer silica. For K on graphene it gave a binding 46% (0.46 eV) stronger, and a height just over 7% lower, than those on graphite, against marks of 25% and 7%. It met our marks on 6 bond lengths in graphene's holes (1.2% off on average; 4 are EXAFS fits of N-doped carbon powders) and on adatoms' sites and magnetism (5 of 6 right, but not Co's site). The search can miss a lower path or minimum. A second one, with other random starts and twice the effort, moved 5 of 58 random cases' barriers by over 0.1 eV: one down by 0.4 eV (53%), and four up by 8 to 14%. Another learned potential led DFT to a barrier over 0.1 eV lower in 2 of 27 (by 4 to 5%), and to such a deeper minimum in 1 of 28 (by 7% of its binding). Cells about twice as large moved 10 barriers by 0.05 eV on average (1.5% of their mean, but 45% of the smallest), and their binding energies by up to 7%, though the cases that depend most on the k-mesh weren't among them. In 4 cases VASP, on the same structures, differed by up to 0.02 eV in the barrier (at most 8%) and up to 0.13 eV in the binding energy (29% of that one)."], "members": [{"member": "graphene", "r²SCAN+rVV10": 0.62, "HSE06+rVV10": 0.42, "rev-vdW-DF2": 0.62, "RPBE": 0.16}, {"member": "monolayer h-BN", "r²SCAN+rVV10": 0.32, "HSE06+rVV10": 0.23, "rev-vdW-DF2": 0.3, "RPBE": -0.05}], "agreement": {"margin": 0.1, "all methods": {"on_each_member's_sign": {"agree": 1, "disagree": 0, "too_close_to_tell": 1}, "on_each_pair's_order": {"agree": 1, "disagree": 0}}, "HSE06+rVV10 against r²SCAN+rVV10": {"on_each_member's_sign": {"agree": 2, "disagree": 0}, "on_each_pair's_order": {"agree": 1, "disagree": 0}, "mean_difference": -0.145, "mean_absolute_difference_as_percent_of_the_mean_size": 30.9, "mean_absolute_difference_in_changes_between_members_as_percent_of_their_mean_size": 36.7}, "rev-vdW-DF2 against r²SCAN+rVV10": {"on_each_member's_sign": {"agree": 2, "disagree": 0}, "on_each_pair's_order": {"agree": 1, "disagree": 0}, "mean_difference": -0.01, "mean_absolute_difference_as_percent_of_the_mean_size": 2.1, "mean_absolute_difference_in_changes_between_members_as_percent_of_their_mean_size": 6.7}, "RPBE against r²SCAN+rVV10": {"on_each_member's_sign": {"agree": 1, "disagree": 0, "too_close_to_tell": 1}, "on_each_pair's_order": {"agree": 1, "disagree": 0}, "mean_difference": -0.415, "mean_absolute_difference_as_percent_of_the_mean_size": 88.3, "mean_absolute_difference_in_changes_between_members_as_percent_of_their_mean_size": 30.0}}}]}